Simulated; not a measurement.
{"formula": "KAl3(SO4)2(OH)6", "space_group": "R-3m", "property": "the elastic constants, and the bulk, shear and Young's moduli, in a hybrid", "method": {"name": "small strains in a hybrid, starting from the crystal as relaxed in r²SCANh", "program": "dft", "run_in": "r²SCANh", "as_run": ["The DFT code strained the relaxed crystal in r²SCANh. Its stresses are corrected for a coarse k-mesh by runs of r²SCAN."], "by_quantity": ["bulk modulus: r²SCANh, Hill's mean"], "in_general": "The crystal is strained slightly along each independent direction, in the hybrid that relaxed it and its own magnetic order. Each cell's atoms are relaxed on a coarse k-mesh, and r²SCAN's change of stress on a fine one corrects for that, except in a magnetic or correlated insulator, or where a strain nearly closes r²SCAN's gap. The moduli are Hill's means at 0 K. The DFT code relaxes the crystal and each strained cell's atoms, and gives the stresses. Our own scripts combine them and fit the constants."}, "notes": ["The DFT code strained the relaxed crystal in r²SCANh. Its stresses are corrected for a coarse k-mesh by runs of r²SCAN."], "values": {"bulk_modulus_in_GPa": 65, "shear_modulus_in_GPa": 53, "Young's_modulus_in_GPa": 125}, "structure": {"cell": {"a": 6.976, "c": 17.23}, "sites": [["K", "3a", 0, 0, 0], ["Al", "9d", 0.5, 0, 0.5], ["H", "18h", 0.1373, 0.8627, 0.5537], ["S", "6c", 0, 0, 0.3032], ["O", "6c", 0, 0, 0.3875], ["O", "18h", 0.115, 0.885, 0.7263], ["O", "18h", 0.1262, 0.8738, 0.1403]], "relaxed_in": "r²SCANh", "starting_structure": "a measured one from the Crystallography Open Database"}, "notes_on_the_results": {"notes": ["Elastic constants in GPa (atoms relaxed under strains of about 1%, x along a and y in the plane of a and b): C₁₁ = 195, C₁₂ = 50.0, C₁₃ = 25.5, C₃₃ = 70.1, C₄₄ = 44.8, C₁₄ = 4.6.", "A polycrystal, by Hill's mean: bulk modulus 64.8 GPa, shear modulus 53.1 GPa, Young's modulus 125 GPa, Poisson's ratio 0.18.", "Held at the hybrid's lattice and not its own, and with its atoms relaxed, r²SCAN gives a bulk modulus of 66.5 GPa and a shear modulus of 53.4 GPa."]}, "run_times": {"this_calculation": ["r²SCAN relaxation in a fixed cell for the elastic constants, 5 runs (26 atoms, 108 k-points): from 9 s to 28 s (both of those: 6 steps) on 16 vCPUs, summing to 90 s.", "r²SCANh relaxation in a fixed cell for the elastic constants, 4 runs (26 atoms, 16 k-points): from 10 s (2 steps) to 16 s (4 steps) on 16 vCPUs (AMD EPYC), summing to 51 s.", "r²SCAN single point for the elastic constants, 4 runs (26 atoms, 16 k-points): 5 s each on 4 vCPUs (AMD EPYC), summing to 20 s.", "r²SCAN single point for the elastic constants, 4 runs (26 atoms, 108 k-points): 5 to 6 s each on 16 vCPUs (AMD EPYC), summing to 21 s.", "Together these used 45 vCPU-minutes."]}}